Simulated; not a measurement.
{"material": "amorphous In₇₃Ga₂₇ oxide", "nominal_atomic_percent": {"Ga": 10.8, "In": 29.2, "O": 60.0}, "how_its_cells_were_made": "The learned potential PET-MAD-S 1.6 cooled 6 melts of about 100 atoms (starting temperature 3300 to 3700 K) at 76 to 250 K/ps, with its pressure corrected to DFT's, to 45% of their starting temperature, and then to 300 K in a few ps. VASP, in r²SCAN+rVV10 without spin, then relaxed each glass's atoms and volume at 0 K. Springs kept the hot anions from pairing. So fast a quench leaves more disorder than a real glass has, and the composition may really crystallise or unmix.", "cell": "Number 2 of 6. One cell's values scatter about the glass's.", "atoms_in_the_cell": {"Ga": 11, "In": 29, "O": 60}, "structure": {"method": "A learned potential's quench, last relaxed in r²SCAN+rVV10 by our DFT code.", "cubic_cell_side_angstrom": 11.027, "positions_angstrom": {"Ga": [[3.17, 5.81, 9.97], [5.16, 1.86, 3.68], [1.35, 6.14, 4.82], [10.1, 8.33, 10.47], [5.6, 7.54, 4.28], [5.46, 8.22, 10.39], [4.73, 10.53, 5.39], [2.23, 8.6, 10.52], [8.54, 2.16, 3.67], [2.3, 0.24, 2.97], [7.29, 1.24, 6.43]], "In": [[10.89, 2.34, 1.89], [7.09, 4.92, 6.84], [10.85, 9.34, 2.33], [6.44, 5.36, 10.26], [3.37, 1.58, 0.53], [0.96, 6.69, 7.67], [6.23, 0.04, 9.55], [9.57, 9.3, 7.54], [8.3, 10.92, 1.24], [9.33, 5.6, 9.09], [6.78, 4.97, 3.41], [3.41, 6.89, 2.14], [1.65, 9.57, 5.42], [10.45, 0.84, 5.56], [0.16, 0.23, 10.2], [8.23, 6.96, 1.47], [8.01, 9.81, 4.54], [8.49, 2.46, 9.11], [4.5, 2.92, 8.6], [9.2, 6.9, 4.58], [0.94, 3.37, 9.56], [2.2, 2.52, 5.53], [9.97, 3.93, 5.79], [6.85, 2.83, 0.88], [0.37, 5.79, 1.32], [2.84, 0.23, 8.32], [6.49, 7.95, 7.23], [5.0, 10.09, 1.98], [4.26, 4.83, 5.41]], "O": [[6.76, 2.88, 3.55], [3.11, 10.69, 1.3], [1.49, 0.7, 4.69], [9.12, 8.93, 1.12], [9.62, 9.92, 9.59], [4.38, 0.94, 9.61], [5.48, 3.49, 10.37], [8.21, 4.16, 10.24], [0.68, 8.39, 0.51], [6.09, 9.86, 0.23], [2.49, 5.76, 0.68], [4.11, 0.17, 3.75], [1.91, 1.9, 2.16], [5.15, 1.74, 1.73], [8.38, 10.76, 6.51], [8.81, 4.03, 7.6], [2.18, 7.21, 9.26], [10.61, 0.23, 1.2], [0.22, 3.86, 0.51], [0.18, 10.27, 6.72], [10.2, 3.12, 3.74], [1.57, 6.43, 3.07], [2.89, 4.18, 9.21], [2.24, 4.77, 5.7], [3.38, 10.12, 6.54], [3.17, 1.95, 7.29], [7.63, 1.13, 10.65], [4.83, 6.5, 9.6], [0.21, 4.98, 8.51], [10.27, 7.59, 8.55], [5.61, 6.52, 5.93], [5.34, 3.93, 6.96], [5.87, 0.96, 5.35], [5.97, 9.14, 5.36], [1.62, 9.52, 3.32], [7.26, 7.2, 3.46], [4.79, 5.79, 3.56], [1.81, 7.55, 5.96], [8.55, 2.26, 5.61], [9.3, 0.4, 3.86], [8.62, 2.04, 1.79], [6.96, 10.44, 2.82], [5.79, 9.16, 8.72], [9.87, 8.82, 4.11], [1.69, 9.97, 9.41], [4.44, 8.38, 3.14], [9.79, 6.54, 10.95], [1.86, 1.57, 10.1], [6.91, 7.27, 11.0], [8.12, 5.07, 5.03], [0.31, 2.53, 6.41], [9.79, 6.21, 2.63], [6.97, 4.93, 1.4], [10.74, 5.9, 5.67], [3.92, 3.0, 4.41], [3.82, 8.25, 0.37], [7.37, 6.31, 8.37], [8.36, 8.08, 6.24], [6.79, 1.61, 8.14], [10.42, 1.89, 9.22]]}}, "density": {"method": "The volume that VASP's r²SCAN+rVV10 gave after the learned potential's quench.", "known_error": "It was 4% from the measured density (root mean square) in 45 oxide glasses and dense films.", "g_per_cm3": 6.26}, "thermal_conductivity": {"method": "Calculated by the harmonic theory of Allen and Feldman, in r²SCAN+rVV10 without spin, by our plane-wave PAW DFT code. That relaxed the cell's atoms again at its volume, to 0.003 eV/Å, and found its force constants by perturbation theory, at 500 eV and Γ. They were interpolated to 4×4×4 wavevectors, with the long-ranged forces of the Born charges. A mode's diffusivity sums its couplings to the others by the heat flux, and we gave that sum's delta function a Gaussian's standard deviation of 1 meV, which is four spacings of the lower half of the modes. The modes have Bose–Einstein statistics, and the structure is frozen at every temperature. Anharmonicity, the long free paths of sound waves, any electrons' heat and a film's interfaces are left out.", "known_error": "It usually reads low, and it failed its check on films. For about 55 bulk oxide glasses at room temperature, it gave a median 0.8 of the measured value, and 0.65 to 1.1 for eight in ten. About a quarter of those were measured as diffusivities, which we multiplied by our own heat capacities. For 19 oxide and nitride films the median was 0.8 too, but that range was 0.5 to 1.6, and it predicted the changes between one laboratory's films no better than assuming none. In–Zn and In–Ga–Zn oxides read 0.45 to 0.75, and no oxide of Hf or Zr could be checked. Other temperatures are nearly unchecked, and the cold values can be much lower still, as Si₃N₄'s was at 100 K.", "at_300_k_w_per_m_k": 0.732, "along_x_y_and_z_at_300_k_w_per_m_k": [0.736, 0.77, 0.689], "by_temperature_w_per_m_k": {"100 K": 0.416, "150 K": 0.541, "200 K": 0.628, "250 K": 0.689, "300 K": 0.732, "400 K": 0.783, "500 K": 0.811, "600 K": 0.828}}, "dielectric_response": {"method": "Perturbation theory in r²SCAN+rVV10 by our DFT code, on a shifted 2×2×2 mesh, with the ions' part from the harmonic modes at Γ. One soft mode can dominate that part in a cell.", "known_error": "These weren't themselves checked against measurements. In 356 oxide cells both constants were a median 2% above those of a method in VASP, whose static constant erred by about 25% against measured oxides. That one was 1.6 to 1.8 times too high for five of nine films with much La or Zr, and only 0.4 to 0.6 of the four highest measured constants, those of Nb₂O₅, SrTa₂O₆, LaLuO₃ and a bismuth borate.", "electronic_dielectric_constant": 4.18, "static_dielectric_constant": 13.4, "mean_born_charges_e": {"Ga": 2.9, "In": 3.21, "O": -2.08}}, "notes_on_the_results": {"remarks": ["3 of the 6 melts showed Bragg peaks at first, and ended amorphous only when cooled again, faster."]}, "run_times": ["r²SCAN+rVV10 relaxation, perturbation theory with a field and Allen–Feldman sums in our DFT code (100 atoms): 754 s on 16 vCPUs (AMD EPYC)."]}